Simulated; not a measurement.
{"formula": "CuPuSnS3", "space_group": "P2_1/m", "property": "electric field gradients and quadrupole couplings", "method": {"name": "r²SCAN", "program": "dft", "known_error": "In our tests on 74 crystals, none a known magnet or with a U, 83 quadrupole couplings lay typically 10% from the measured ones, but small ones can be far off, and in four salts with nearly degenerate d orbitals Fe's Mössbauer splittings were mostly 1.6 to 3 times too large."}, "notes": ["The gradients are for atoms at rest. Vzz is the tensor's principal value of largest size. A coupling is the size of eQVzz/h, for the isotope's tabulated quadrupole moment Q (Stone, IAEA, INDC(NDS)-0833, 2021). A site's number counts its element's sites in the structure's order.", "Spin–orbit coupling is left out, which can move the gradients at and beside Pu and Sn. In our tests it moved some heavy elements' by next to nothing, and Bi's in Bi₂Se₃ by over half.", "The gradients are those of the magnetic state, whose order, uneven filling of the orbitals or slight distortion can give a site a gradient or an asymmetry that the structure's symmetry forbids. Where it makes a site's atoms differ, the largest is given. An NQR line leaves out the hyperfine field of that order, which would split it.", "The remaining notes are on the crystal's structure and ground state.", "A partly filled 5f shell has several states in r²SCAN, and a calculation can end in one that is up to 0.1 eV per atom above the lowest, with another gap and another ranking of the magnetic orders. An order of the 5f electrons can distort a crystal far more here than it really does: in our tests it strained a cubic one by 3.5%.", "r²SCAN puts the filled 5f levels of plutonium too high and the empty ones too low, so the real gap may be much wider than r²SCAN's.", "With spin–orbit coupling a gap in r²SCAN is usually too narrow, so it needn't be nearer the real one than the gap without.", "r²SCAN can choose the wrong magnetic order, or give one to a crystal that really has none."], "caution": "Some of these results are doubtful; see the notes after them.", "values": {"sites": {"Cu": {"Vzz_1e21_V_per_m2": -1.08, "asymmetry": 0.92, "Vzz_axis": "along b", "isotope": "63Cu", "quadrupole_coupling_size_MHz": 5.77, "highest_NQR_line_MHz": 3.26}, "Pu": {"Vzz_1e21_V_per_m2": null}, "Sn": {"Vzz_1e21_V_per_m2": -8.32, "asymmetry": 0.07}, "S1": {"Vzz_1e21_V_per_m2": -6.22, "asymmetry": 0.77, "isotope": "33S", "quadrupole_coupling_size_MHz": 10.4, "highest_NQR_line_MHz": 5.7}, "S2": {"Vzz_1e21_V_per_m2": -4.84, "asymmetry": 0.56, "isotope": "33S", "quadrupole_coupling_size_MHz": 8.13, "highest_NQR_line_MHz": 4.27}}}, "structure": {"cell": {"a": 4.087, "b": 10.574, "c": 6.688, "beta": 107.07}, "sites": [["Cu", "2e", 0.4703, 0.25, 0.9514], ["Pu", "2a", 0, 0, 0], ["Sn", "2e", 0.5942, 0.25, 0.5132], ["S", "2e", 0.0757, 0.25, 0.1482], ["S", "4f", 0.3707, 0.0755, 0.7292]], "relaxed_in": "r²SCAN", "starting_structure": "a calculated one from the Alexandria database"}, "ground_state": {"method": "r²SCAN", "program": "dft", "energy_above_hull_meV_per_atom": 48, "magnetic_order": "ferromagnetic", "kind_of_order_is_decided_in_this_method": false}, "notes_on_the_results": {"notes": ["In 10²¹ V/m², Vzz comes out as +18.7 (asymmetry 0.71) at Pu. That isn't given as a value, since the f shell may be partly filled, and this calculation can't be relied on for which of its orbitals are filled.", "By Löwdin's projections, Cu's d orbitals hold 9.75 electrons, and dxy + dx²−y² − (dxz + dyz)/2 − dz² is +0.03, with z along the axis of Vzz. These counts move charge from anions to cations, so they compare only between sites with like neighbours, and to about 0.03 electron. A positive imbalance makes Vzz more positive, but uneven p orbitals, which aren't counted, often outweigh it.", "Where the asymmetry is near 1, Vzz's sign and axis say little.", "The remaining notes are on the crystal's structure and ground state.", "The crystal's relaxation began in space group Cmcm with 12 atoms in the primitive cell, and didn't keep that symmetry.", "The ground state's moments on plutonium are the spins alone, without the orbital moments that spin–orbit coupling brings. The real moments on plutonium, and their order, may be quite different, or they may vanish.", "The magnetic order is undecided, since an order that lay near or below parallel spins in rougher runs has no final run on this structure."]}, "run_times": {"this_property": ["r²SCAN single point with electric field gradients (24 atoms, 96 k-points, spin-polarised): 4.4 min on 16 vCPUs (Intel Xeon).", "r²SCAN single point (24 atoms, 96 k-points, spin-polarised): 7.9 min on 16 vCPUs (Intel Xeon).", "Together these used 3.3 vCPU-hours."]}}